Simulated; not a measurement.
{"formula": "AgZn2AlTe4", "space_group": "I-42m", "property": "point defect", "of": {"defect": "Li on Zn's site"}, "method": {"name": "HSE06 supercell at one k-point, with the atoms held where r²SCAN+rVV10 left them after a search in PBEsol, and corrected for its size", "program": "VASP 6.6.1, with our DFT code for the band gap and the permittivities, and pydefect 0.10.1 for the correction", "known_error": "Only two deep acceptors' levels were checked, which were 0.06 and 0.13 eV deeper than measured."}, "notes": ["Charges from +1 to −1 were calculated, in a supercell of 48 atoms whose images lie 11.5 Å apart. There, at one mean-value k-point, away from Γ, VASP relaxed six defect structures with PBEsol, and then, with r²SCAN+rVV10, the best at each charge that the defect held. A relaxation stops, often at its first step in the second functional, once it is predicted to gain under 4 meV more in the first or 8 meV in the second, and that gain is counted. One that runs out of steps may have up to 50 meV left. The size correction (after Kumagai and Oba) uses a static permittivity of 10.0 to 10.1 by axis.", "Only the nearest neighbours are listed, so longer bonds may be left out.", "A shallow level's depth isn't the hybrid's own, since the model takes its mass and permittivity from the study in r²SCAN.", "The remaining notes are on the crystal's structure and ground state.", "r²SCAN+rVV10 puts Cu's and Ag's filled d levels too high, so such a compound's gap is typically 0.6 to 1.1 eV too narrow, and can close.", "With spin–orbit coupling a gap in r²SCAN+rVV10 is usually too narrow, so it needn't be nearer the real one than the gap without."], "caution": "Some of these results are doubtful; see the notes after them.", "structure": {"cell": {"a": 6.202, "c": 12.129}, "sites": [["Ag", "2a", 0, 0, 0], ["Zn", "4d", 0, 0.5, 0.25], ["Al", "2b", 0, 0, 0.5], ["Te", "8i", 0.2406, 0.2406, 0.3719]], "relaxed_in": "r²SCAN+rVV10", "starting_structure": "a calculated one, made by putting other elements into a structure from the Materials Project or the Crystallography Open Database and relaxing it with the learned potential PET-OMat"}, "values": {"host_band_gap_eV": 2.08, "stable_charges": [0, -1], "transition_levels": [{"charges": "0/-1", "above_valence_band_eV": 0.05, "below_conduction_band_eV": 2.03, "kind": "shallow acceptor"}]}, "ground_state": {"method": "r²SCAN+rVV10", "program": "our DFT code", "energy_above_hull_meV_per_atom": 5, "magnetic_order": "none"}, "notes_on_the_results": {"notes": ["VASP then ran HSE06 on two of the defect's structures and on the perfect cell, with the atoms held. Those are the states that were stable in r²SCAN or might become so, and the hybrid hasn't tested any other charge. The valence-band top is the perfect cell's highest level, moved by r²SCAN's step from its k-point to the true top, and the gap of 2.1 eV is HSE06's by our DFT code. These values leave out spin–orbit coupling, which narrows the ground state's gap by 0.22 eV.", "As the Fermi level rises through the gap, the defect's charge goes from 0 to −1. (0/−1) is shallow: no deeper state of its hole was found, and a hydrogen-like model with a calculated band mass of 0.39 free-electron masses binds it by roughly 0.052 eV. No positive state was found to be stable in the gap.", "Counting from the valence-band top, the study from r²SCAN+rVV10's energies, in the same gap, has (0/−1) shallow, about 0.052 eV from the valence-band top by a hydrogen-like model.", "At a charge of −1, it has 4 Te at 2.68 Å, where Zn had 4 Te at 2.65 Å.", "In HSE06 some of the charge is in a band at a charge of 0, so that state is left out.", "These further numbers aren't settled. A state at a charge of 0 isn't counted, since some of the charge is in a band. If it is counted, then by HSE06's own states, at 0 and −1, (0/−1) lies 0.13 eV above the valence-band top. The energy of so spread a hole depends on the cell. At its one k-point, the perfect crystal's highest filled level lies 0.17 eV below the valence-band top, and the hole gains up to 0.09 eV by exchange with itself."]}, "run_times": {"this_property": ["Our DFT code, r²SCAN single point, 2 runs (8 atoms): 8 s (36 k-points) and 14 s (200 k-points) on 4 vCPUs (Intel Xeon 6975P-C).", "Our DFT code, r²SCAN single point with band energies, 3 runs (8 atoms): from 8 s (36 k-points, bands at 13 k-points) to 22 s (36 k-points, bands at 49 k-points) on 4 vCPUs, summing to 38 s.", "Our DFT code, HSE06 single point with band energies (8 atoms, 75 k-points, bands at 2 k-points): 61 s on 16 vCPUs (Intel Xeon).", "Our DFT code, r²SCAN DFPT Γ-point phonons, permittivity and Born charges with their ground state (8 atoms, 75 k-points, 7×7×7 k-mesh for the density and further k-points of its own for the field's response): 3.4 min on 4 vCPUs (Intel Xeon 6975P-C).", "pydefect, finite-size charge corrections, 6 runs: 2 to 3 s each on 4 vCPUs, summing to 13 s.", "Its runs, timed or not, include those on the perfect crystal, and the semilocal search for the defect's structures."]}}